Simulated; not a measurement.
{"formula": "LaRu4P12", "space_group": "Im-3", "property": "electric field gradients and quadrupole couplings", "method": {"name": "r²SCAN", "program": "dft", "known_error": "In our tests on 74 crystals, 83 quadrupole couplings of various elements lay typically 10% from the measured ones, and within 25% four times in five, though small ones can be far off."}, "notes": ["The gradients are for atoms at rest. Vzz is the tensor's principal value of largest size. A coupling is the size of eQVzz/h, for the isotope's tabulated quadrupole moment Q (Stone, IAEA, INDC(NDS)-0833, 2021)."], "caution": "Some of these results are doubtful; see the notes after them.", "values": {"sites": {"La": {"Vzz_1e21_V_per_m2": 0.0}, "Ru": {"Vzz_1e21_V_per_m2": 6.79, "asymmetry": 0.0, "Vzz_axis": "along ⟨111⟩", "isotope": "101Ru", "quadrupole_coupling_size_MHz": 75.5, "highest_NQR_line_MHz": 22.7}, "P": {"Vzz_1e21_V_per_m2": -5.71, "asymmetry": 0.58}}}, "structure": {"cell": {"a": 8.085}, "sites": [["La", "2a", 0, 0, 0], ["Ru", "8c", 0.25, 0.25, 0.25], ["P", "24g", 0, 0.1439, 0.3583]], "relaxed_in": "r²SCAN", "starting_structure": "a calculated one from the Materials Project"}, "ground_state": {"method": "r²SCAN", "program": "dft", "energy_above_hull_meV_per_atom": 0, "magnetic_order": "none"}, "notes_on_the_results": {"notes": ["By Löwdin's projections, Ru's d orbitals hold 7.47 electrons, and dxy + dx²−y² − (dxz + dyz)/2 − dz² is −0.05, with z along the axis of Vzz. These counts move charge from anions to cations, so they compare only between sites with like neighbours, and to about 0.03 electron. A positive imbalance makes Vzz more positive, but uneven p orbitals, which aren't counted, often outweigh it.", "At P, a coarser mesh of k-points may change the gradient by up to a quarter, or by 0.04 × 10²¹ V/m² where it is small."]}, "run_times": {"this_property": ["r²SCAN single point with electric field gradients (17 atoms, 9×9×9 k-mesh): 9 s on 16 vCPUs (AMD EPYC).", "r²SCAN single point with electric field gradients (17 atoms, 7×7×7 k-mesh): 6 s on 4 vCPUs (AMD EPYC).", "r²SCAN single point (17 atoms, 7×7×7 k-mesh): 8 s on 4 vCPUs (AMD EPYC).", "Together these used 3.3 vCPU-minutes."]}}